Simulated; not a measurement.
{"formula": "Y3IrGe3", "space_group": "C2/m", "property": "relaxed structure and formation energy", "method": {"name": "r²SCAN", "program": "dft", "known_error": "On alloys and other crystals with few anions or none in our tests, it missed measured formation enthalpies by 0.05 eV per atom and volumes by 1.5% on average. Its competing phases and elements may have used any of our builds. Put on one zero, their energies agreed within 0.13 meV per atom in nine of ten, but about one magnetic run in fifty ended in another state."}, "notes": ["A learned potential took the relaxation's first steps, and DFT finished it. No distortion of lower symmetry was looked for, except any that an order of spins or orbitals brings, so the crystal may be unstable against one.", "The values with spin–orbit coupling rest on a further run, with no atom moved. All the others leave it out.", "The hull is built from a list of measured and predicted phases of these elements, in the same method. Most of those were relaxed by a learned potential and then loosely by DFT, which in a few left the potential's cell as it was.", "In our tests the cohesive energies of 22 transition metals missed by 0.4 eV per atom on average, and a compound carries its elements' errors in proportion.", "The states at the Fermi level are averaged over about 0.1 eV.", "A label such as Y1 counts that element's sites, in the structure's order.", "The formation energy is relative to hcp Y (ferromagnetic in r²SCAN, unlike the real metal; the moments lower that metal by about 40 meV per Y atom), fcc Ir and diamond Ge.", "Our list of phases has no other structure of this formula, so none was compared."], "structure": {"cell": {"a": 10.587, "b": 4.272, "c": 13.98, "beta": 109.78}, "sites": [["Y", "4i", 0.0303, 0, 0.38], ["Y", "4i", 0.1026, 0, 0.9226], ["Y", "4i", 0.2427, 0, 0.2326], ["Ir", "4i", 0.2509, 0, 0.6114], ["Ge", "4i", 0.358, 0, 0.4619], ["Ge", "4i", 0.3817, 0, 0.9258], ["Ge", "4i", 0.4668, 0, 0.7683]], "relaxed_in": "r²SCAN", "before_relaxation": {"source": "a calculated one from the Alexandria database", "space_group": "C2/m", "cell": {"a": 10.636, "b": 4.292, "c": 14.024, "beta": 109.8}, "sites": [["Y", "4i", 0.0286, 0, 0.3791], ["Y", "4i", 0.1026, 0, 0.9227], ["Y", "4i", 0.2424, 0, 0.2326], ["Ir", "4i", 0.2515, 0, 0.611], ["Ge", "4i", 0.3594, 0, 0.4623], ["Ge", "4i", 0.3814, 0, 0.926], ["Ge", "4i", 0.4681, 0, 0.7684]]}}, "values": {"formation_energy_eV_per_atom": -0.994, "energy_above_hull_meV_per_atom": 12, "cohesive_energy_eV_per_atom": 5.44, "band_gap_eV": 0.0, "states_at_fermi_level_per_eV_per_atom": 0.52, "unenhanced_sommerfeld_coefficient_mJ_per_K2_per_mol_of_atoms": 1.22, "density_g_per_cm3": 7.56, "volume_Å3_per_atom": 21.25, "magnetic_order": "none", "formation_energy_with_spin_orbit_eV_per_atom": -0.991, "band_gap_with_spin_orbit_eV": 0.0, "states_at_fermi_level_with_spin_orbit_per_eV_per_atom": 0.51, "dimensions_of_bonding": 3, "is_polar": false, "nearest_neighbours_Å": {"Ir–Ge": 2.48, "Ge–Ge": 2.65, "Y–Ge": 2.94}, "neighbours": {"Y1": "7 Ge at 2.98 to 3.27 Å, 4 Ir (1 at 3.02, 2 at 3.12 and 1 at 3.29 Å) and 4 Y (1 at 3.53, 1 at 3.62 and 2 at 3.72 Å)", "Y2": "7 Ge at 2.94 to 3.18 Å and 6 Y at 3.55 to 3.80 Å", "Y3": "6 Ge (1 at 3.02, 2 at 3.04 and 3 at 3.08 Å), 2 Ir at 3.04 Å and 6 Y at 3.53 to 3.79 Å", "Ir": "4 Ge (2 at 2.48, 1 at 2.58 and 1 at 2.70 Å) and 6 Y at 3.02 to 3.29 Å", "Ge1": "3 Ir (2 at 2.48 and 1 at 2.70 Å), 1 Ge at 2.83 Å and 6 Y at 3.01 to 3.27 Å", "Ge2": "2 Ge at 2.65 and 2.66 Å (99° apart) and 7 Y at 2.94 to 3.18 Å", "Ge3": "1 Ir at 2.58 Å, 1 Ge at 2.65 Å (Ir–Ge–Ge 105°) and 7 Y (2 at 2.98, 2 at 3.03 and 3 at 3.08 Å)"}, "shortest_distances_of_other_pairs_Å": {"Ir–Ir": 3.77}, "lowest_mixture_of_other_formulas": [{"formula": "Y2IrGe2", "space_group": "C2/m", "share_of_atoms": 0.714, "formation_energy_eV_per_atom": -1.018, "structure_is_from": "Alexandria"}, {"formula": "YGe", "space_group": "Cmcm", "share_of_atoms": 0.286, "formation_energy_eV_per_atom": -0.977, "structure_is_from": "the Materials Project"}], "energy_above_that_mixture_meV_per_atom": 12}, "notes_on_the_results": {"notes": ["The relaxed crystal is itself among the listed phases, one from Alexandria.", "No lower state came from starting with parallel or opposed spins. The first, coarse run had moments, which died in the relaxation."]}, "run_times": {"relaxation_and_ground_state": ["The learned potential PET-MAD, first guess at the structure, which DFT may not use (14 atoms): 10 s on 4 vCPUs (Intel Xeon).", "r²SCAN single point, 12 runs: from 18 s (14 atoms, 128 k-points, light settings) to 3.7 min (28 atoms, 64 k-points, spin-polarised, light settings) on 4 vCPUs, summing to 14 min.", "r²SCAN relaxation, 2 runs (14 atoms, 144 k-points, spin-polarised, 9 steps): 4.5 to 6.2 min each on 4 vCPUs (Intel Xeon).", "r²SCAN single point with band energies (14 atoms, 144 k-points, bands at 236 k-points): 56 s on 4 vCPUs (AMD EPYC).", "r²SCAN single point with density of states (14 atoms, 98 k-points, 784-point k-mesh for the density of states): 30 s on 4 vCPUs (AMD EPYC 9R45).", "r²SCAN+SOC single point with density of states (14 atoms, 98 k-points, 784-point k-mesh for the density of states): 89 s on 16 vCPUs (AMD EPYC).", "Together these used 2.2 vCPU-hours."]}}